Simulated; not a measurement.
{"formula": "Rb3ZnBr6", "space_group": "Cmc2_1", "property": "Bader charges", "method": {"name": "r²SCAN+rVV10, with Bader's analysis of the density", "program": "our DFT code", "known_error": "In our tests on over 100 crystals, our DFT code's and VASP's mean charges of an element differed by 0.01 e in the median, and by about 0.3 e at most, in perchlorates, where our DFT code's match a calculation with all the electrons."}, "notes": ["Sites are numbered by element in the order of the structure's list, and are given only where an element's atoms differ by 0.05 e or more.", "A Bader charge is not an oxidation state: in a salt it's usually smaller, and in an alloy it also counts how the atoms share the space.", "Our own script averages the atoms' charges, and gives any maximum of the density on a bond between two like atoms of a non-metal or metalloid to those atoms.", "Electrons between the atoms, as in an electride, count as an atom's unless the density has a maximum there."], "caution": "The crystal's structure or ground state is in some doubt; see the notes after the results.", "structure": {"cell": {"a": 14.19, "b": 18.156, "c": 6.06}, "sites": [["Rb", "4a", 0, 0.1198, 0], ["Rb", "8b", 0.1818, 0.385, 0.0399], ["Zn", "4a", 0, 0.2968, 0.5903], ["Br", "4a", 0, 0.2879, 0.1963], ["Br", "4a", 0, 0.4267, 0.6751], ["Br", "8b", 0.144, 0.2357, 0.699], ["Br", "8b", 0.1575, 0.0028, 0.2725]], "relaxed_in": "r²SCAN+rVV10", "starting_structure": "a calculated one from the Alexandria database"}, "values": {"mean_charges_e": {"Rb": 0.86, "Zn": 1.01, "Br": -0.6}, "charges_of_unlike_sites_e": {"Br1": -0.68, "Br2": -0.69, "Br3": -0.68, "Br4": -0.43}, "mean_basin_volumes_Å3": {"Rb": 29.2, "Zn": 13.2, "Br": 42.1}}, "ground_state": {"method": "r²SCAN+rVV10", "program": "our DFT code", "energy_above_hull_meV_per_atom": 87, "magnetic_order": "none"}, "notes_on_the_results": {"notes": ["The basins leave out 10% of the cell, where the density is under 0.001 electrons per bohr³.", "The remaining notes are on the crystal's structure and ground state.", "In our runs, under 1% of the halogen-rich crystals that began from a measured structure were metals without moments. So the real crystal may distort, split its valences or take moments, and have a gap, though HSE06 seldom opened one in such a metal's own structure."]}, "run_times": {"this_property": ["Our DFT code, r²SCAN+rVV10 single point with Bader charges (20 atoms, 120 k-points): 73 s on 16 vCPUs (Intel Xeon)."]}}